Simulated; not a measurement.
{"formula": "MnIrO4", "space_group": "Pnc2", "property": "magnetic ground state among collinear orders", "method": {"name": "r²SCAN+U (U = 1.7 eV on Mn)", "program": "The DFT code, and the DFT code for spin–orbit coupling, in r²SCAN's locally collinear form", "known_error": "On oxides and halides with a U in our tests, it told rightly whether a magnet has a net moment or is an antiferromagnet in 158 of 184, missed measured ordered moments by 0.3 μB on average, and gave an order to 10 of 11 that really have none. Its competing phases and elements may have used any of our builds. Put on one zero, their energies agreed within 0.13 meV per atom in nine of ten, but about one magnetic run in fifty ended in another state."}, "notes": ["The moments are spins alone, and a site's is that within a sphere whose radius is about 0.4 of its atom's shortest bond. That holds only a third to three quarters of a 4d or 5d ion's spin.", "A label such as O1 counts that element's sites, in the structure's order.", "The values with spin–orbit coupling rest on a further run, with no atom moved and the spins started along c. All the others leave it out.", "The polarisation is averaged over about 0.1 eV.", "Moments that are too large can reverse the polarisation's sign, as they do in iron.", "The magnetic orders were compared without spin–orbit coupling, which is strong on Ir, and can change which is lowest."], "caution": "Some of these results are doubtful; see the notes after them.", "values": {"magnetic_order": "ferrimagnetic", "kind_of_order_is_decided_in_this_method": true, "net_moment_μB_per_formula_unit": 2.05, "magnetisation_T": 0.4, "site_moments_μB": {"Mn": 2.91, "Ir": -0.49, "O1": -0.13, "O2": -0.15}, "spin_polarisation_at_fermi_level_percent": 49, "with_spin_orbit": {"sizes_of_spin_moments_μB": {"Mn": 2.91, "Ir": 0.41}, "net_spin_moment_μB_per_formula_unit": 2.25}, "without_it_on_the_same_k_points": {"sizes_of_spin_moments_μB": {"Mn": 2.91, "Ir": 0.49}, "net_spin_moment_μB_per_formula_unit": 2.05}, "list_of_orders": [{"order": "parallel spins on Mn with Ir opposed", "energy_meV_per_magnetic_atom": 0}, {"order": "spins opposed in half of the Mn–Mn pairs at 3.51 Å, none at 5.00 Å and none at 5.52 Å (0.3 μB on Ir)", "energy_meV_per_magnetic_atom": 44}, {"order": "spins opposed in all of the Mn–Mn pairs at 3.51 Å, none at 5.00 Å and none at 5.52 Å (0.3 μB on Ir)", "energy_meV_per_magnetic_atom": 47}, {"order": "spins opposed in half of the Mn–Mn pairs at 3.51 Å, none at 5.00 Å and all at 5.52 Å (0.3 μB on Ir)", "energy_meV_per_magnetic_atom": 48}]}, "structure": {"cell": {"a": 4.999, "b": 4.339, "c": 5.522}, "sites": [["Mn", "2a", 0, 0, 0], ["Ir", "2b", 0.5, 0, 0.2895], ["O", "4c", 0.1656, 0.242, 0.2578], ["O", "4c", 0.3229, 0.7359, 0.5312]], "relaxed_in": "r²SCAN+U (U = 1.7 eV on Mn)", "starting_structure": "a calculated one from the Alexandria database"}, "ground_state": {"method": "r²SCAN+U", "program": "The DFT code, and the DFT code for spin–orbit coupling, in r²SCAN's locally collinear form", "energy_above_hull_meV_per_atom": 59}, "notes_on_the_results": {"notes": ["By their coarse meshes of k-points, the list's energies can be several meV off.", "Another structure of this formula, one built by analogy with a form of CrIrO₄, in space group Cmmm, lies 48 meV per atom below the crystal.", "This is the lowest state found from 19 collinear starts. The list's distances and energies, per Mn, are from rougher runs with fewer k-points, on the structure relaxed from parallel spins. With the two compared states relaxed and with the full k-points, the best other state of short period whose large spins aren't parallel (spins opposed in all of the pairs at 3.51 Å, all at 5.00 Å and none at 5.52 Å) lies 29 meV per Mn higher. An order that turns over less often, as with two layers up and two down, or unevenly, as with one spin in four, lies closer to parallel spins, at +24 meV per Mn with the full k-points, but isn't counted as the best other state. The list leaves out further states, from +48 up.", "The electrons with a U may settle in several states, and this is the lowest that a search found in this cell.", "It isn't a half-metal: the minority spin has a gap of 1.54 eV, but the Fermi level lies 0.20 eV below it.", "The crystal comes out as a metal with its U, which suits insulators: a U favours moments, and an order of charges or orbitals that would open a gap can be missed.", "Spin–orbit coupling takes the ground state's density of states at the Fermi level from 0.19 to 0.34 per eV per atom.", "That build's U acts on slightly different orbitals, and its runs started from the ground state's moments, but not from its filling of the orbitals. Of the runs with and without the coupling, the DFT code warned, as it usually does for a metal with a U, that a state with another order of spins, orbitals or charges may be lower and have a gap.", "With spin–orbit coupling, Ir's spin density can point many ways within each atom, and r²SCAN has no unique form for that. The run with it takes the locally collinear form, which follows the spin's direction at each point. The gap and Ir's spin can depend strongly on that choice, and on the code. The projected form, which is the DFT code's default and takes only the spin along one axis, tends to give narrower gaps, and the multicollinear form wider ones. None is known to be the most accurate.", "The integral of the spin density's size, whatever its direction, is 4.46 μB per formula unit with the coupling and 4.63 without it."]}}